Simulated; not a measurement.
{"formula": "BaLa3", "space_group": "R-3m", "property": "relaxed structure and formation energy", "method": {"name": "r²SCAN", "program": "dft", "known_error": "On alloys and other crystals with few anions or none in our tests, it missed measured formation enthalpies by 0.05 eV per atom and volumes by 1.5% on average. Its competing phases and elements may have used any of our builds. Put on one zero, their energies agreed within 0.13 meV per atom in nine of ten, but about one magnetic run in fifty ended in another state."}, "notes": ["A learned potential took the relaxation's first steps, and DFT finished it. No distortion of lower symmetry was looked for, except any that an order of spins or orbitals brings, so the crystal may be unstable against one.", "The hull is built from a list of measured and predicted phases of these elements, in the same method. Most of those were relaxed by a learned potential and then loosely by DFT, which in a few left the potential's cell as it was.", "The states at the Fermi level are averaged over about 0.1 eV.", "A label such as La1 counts that element's sites, in the structure's order."], "caution": "Some of these results are doubtful; see the notes after them.", "structure": {"cell": {"a": 3.886, "c": 39.262}, "sites": [["Ba", "3a", 0, 0, 0], ["La", "3b", 0, 0, 0.5], ["La", "6c", 0, 0, 0.2435]], "relaxed_in": "r²SCAN", "before_relaxation": {"source": "a calculated one from the Alexandria database", "space_group": "R-3m", "cell": {"a": 3.84, "c": 38.262}, "sites": [["Ba", "3a", 0, 0, 0], ["La", "3b", 0, 0, 0.5], ["La", "6c", 0, 0, 0.2436]]}}, "values": {"formation_energy_eV_per_atom": 0.081, "energy_above_hull_meV_per_atom": 81, "cohesive_energy_eV_per_atom": 3.38, "band_gap_eV": 0.0, "states_at_fermi_level_per_eV_per_atom": 1.21, "unenhanced_sommerfeld_coefficient_mJ_per_K2_per_mol_of_atoms": 2.84, "density_g_per_cm3": 5.38, "volume_Å3_per_atom": 42.78, "magnetic_order": "antiferromagnetic", "kind_of_order_is_decided_in_this_method": true, "net_moment_μB_per_formula_unit": 0.0, "dimensions_of_bonding": 3, "is_polar": false, "nearest_neighbours_Å": {"La–La": 3.76, "Ba–Ba": 3.89}, "neighbours": {"Ba": "6 Ba at 3.89 Å and 6 La at 4.18 Å [cuboctahedron]", "La1": "12 La (6 at 3.76 and 6 at 3.89 Å) [cuboctahedron]", "La2": "9 La (3 at 3.76 and 6 at 3.89 Å) and 3 Ba at 4.18 Å [cuboctahedron]"}, "lowest_mixture_of_other_formulas": [{"formula": "La", "share_of_atoms": 0.75}, {"formula": "Ba", "share_of_atoms": 0.25}], "energy_above_that_mixture_meV_per_atom": 81}, "notes_on_the_results": {"notes": ["The formation energy is relative to bcc Ba and double hcp La.", "Another structure of this formula, one from the Materials Project in space group P6_3/mmc, lies 38 meV per atom above the crystal.", "Only some starts reach its moments, and DFT often gives such a metal moments that the real one lacks, so this one's may not be real.", "In its magnetic order, a distortion strains the crystal by up to 1.4% and shifts atoms by up to 0.04 Å, which is averaged out in the structure that is given."]}, "run_times": {"relaxation_and_ground_state": ["The learned potential PET-MAD, first guess at the structure, which DFT may not use (4 atoms): 9 s on 4 vCPUs (AMD EPYC).", "r²SCAN single point, 9 runs: from 15 s (4 atoms, 200 k-points, light settings) to 1.7 min (8 atoms, 100 k-points, spin-polarised, light settings) on 4 vCPUs (Intel Xeon), summing to 8.6 min.", "r²SCAN relaxation, 2 runs (4 atoms, 256 k-points, 6 steps): 26 s and 2.7 min (spin-polarised) on 4 vCPUs (Intel Xeon).", "r²SCAN relaxation, 4 runs: from 17 s (4 atoms, 1,568 k-points, 4 steps) to 1.9 min (8 atoms, 320 k-points, spin-polarised, 5 steps) on 16 vCPUs (Intel Xeon), summing to 4.5 min.", "r²SCAN single point with band energies (8 atoms, 320 k-points, bands at 180 k-points, spin-polarised): 2.1 min on 16 vCPUs (Intel Xeon).", "Together these used 2.6 vCPU-hours."]}}